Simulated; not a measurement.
{"formula": "CaIrO3", "space_group": "Cmcm", "property": "the elastic constants, and the bulk, shear and Young's moduli", "method": {"name": "small strains, starting from the crystal as relaxed in r²SCAN", "program": "VASP 6.6.1", "run_in": "r²SCAN", "as_run": ["VASP strained the relaxed crystal, in r²SCAN."], "in_general": "The cell is strained slightly along each independent direction, its atoms are relaxed, and the elastic constants are read from the stresses, in the ground state's own method and magnetic order. The moduli are Hill's means for a dense polycrystal at 0 K. They say how a perfect crystal gives at first, and nothing of when it yields or breaks. Our DFT code, VASP or ABINIT gives the forces and stresses, and our own scripts fit the constants to them. Outside our DFT code they also relax the atoms, and they correct VASP's stress for its cutoff.", "caveats": ["The ground state's runs didn't search the filling of the open d or f shell, so a state of lower energy, perhaps with a gap, may have been missed."]}, "notes": ["VASP strained the relaxed crystal, in r²SCAN."], "structure": {"cell": {"a": 3.17, "b": 9.776, "c": 7.294}, "sites": [["Ca", "4c", 0, 0.2483, 0.25], ["Ir", "4a", 0, 0, 0], ["O", "4c", 0, 0.9204, 0.25], ["O", "8f", 0, 0.3749, 0.5512]], "relaxed_in": "r²SCAN", "starting_structure": "a measured one from the Crystallography Open Database"}, "values": {"bulk_modulus_in_GPa": 180, "shear_modulus_in_GPa": 81, "Young's_modulus_in_GPa": 212}, "notes_on_the_results": {"notes": ["Elastic constants in GPa (atoms relaxed under strains of about 2%, x along a and y in the plane of a and b): C₁₁ = 419, C₁₂ = 102, C₁₃ = 77.6, C₂₂ = 238, C₂₃ = 136, C₃₃ = 357, C₄₄ = 66.3, C₅₅ = 55.1, C₆₆ = 79.9.", "A polycrystal, by Hill's mean: bulk modulus 180 GPa, shear modulus 81.3 GPa, Young's modulus 212 GPa, Poisson's ratio 0.30."]}, "run_times": {"this_calculation": ["The learned potential PET-OMat, finite-difference Hessian to precondition DFT's relaxation, 7 runs (10 atoms): 12 to 13 s each on 4 vCPUs (AMD EPYC), summing to 90 s.", "VASP, r²SCAN relaxation in a fixed cell for the elastic constants, 7 runs (10 atoms, 2,592 k-points, spin-polarised): from 28 min (2 steps) to 2.4 h (4 steps) on 32 vCPUs (AMD EPYC), summing to 11 h.", "Together these used 357 vCPU-hours."]}}